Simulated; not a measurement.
{"formula": "Ca2NiPd3", "space_group": "R-3m", "property": "electric field gradients and quadrupole couplings", "method": {"name": "r²SCAN", "program": "our DFT code", "known_error": "In our tests on 74 crystals, none a known magnet or with a U, 83 quadrupole couplings lay typically 10% from the measured ones, but small ones can be far off, and in four salts with nearly degenerate d orbitals Fe's Mössbauer splittings were mostly 1.6 to 3 times too large."}, "notes": ["The gradients are for atoms at rest. Vzz is the tensor's principal value of largest size. A coupling is the size of eQVzz/h, for the isotope's tabulated quadrupole moment Q (Stone, IAEA, INDC(NDS)-0833, 2021).", "The gradient at Pd is what is left of large parts that cancel. In our repeats of gradients over 0.3 × 10²¹ V/m² that passed our other checks, our DFT code's and VASP's sizes differed by over a quarter at 3 of 36 sites of Pd and 12 of 55 of Pt.", "The gradient at Ni is less sure than the known error says. In our repeats of gradients over 0.3 × 10²¹ V/m² that passed our other checks, our DFT code's and VASP's sizes differed by over a quarter at 17 of 48 sites of Ni and 12 of 44 of Ir, against 4% of all others.", "The gradients are those of the magnetic state, whose order, uneven filling of the orbitals or slight distortion can give a site a gradient or an asymmetry that the structure's symmetry forbids. Where it makes a site's atoms differ, the largest is given. An NQR line leaves out the hyperfine field of that order, which would split it."], "caution": "Some of these results are doubtful; see the notes after them.", "structure": {"cell": {"a": 5.444, "c": 12.503}, "sites": [["Ca", "6c", 0, 0, 0.3727], ["Ni", "3a", 0, 0, 0], ["Pd", "9d", 0.5, 0, 0.5]], "relaxed_in": "r²SCAN", "starting_structure": "a guess, made by putting other elements into another crystal's structure, and relaxing or resizing it with learned potentials"}, "values": {"sites": {"Ca": {"Vzz_1e21_V_per_m2": -0.16, "asymmetry": 0.0, "Vzz_axis": "along c (towards a neighbouring Ca)", "isotope": "43Ca", "quadrupole_coupling_size_MHz": 0.158, "highest_NQR_line_MHz": 0.034}, "Ni": {"Vzz_1e21_V_per_m2": -1.05, "asymmetry": 0.0, "isotope": "61Ni", "quadrupole_coupling_size_MHz": 4.1, "highest_NQR_line_MHz": 2.05}, "Pd": {"Vzz_1e21_V_per_m2": -11.5, "asymmetry": 0.46, "isotope": "105Pd", "quadrupole_coupling_size_MHz": 184, "highest_NQR_line_MHz": 53.0}}}, "ground_state": {"method": "r²SCAN", "program": "our DFT code", "energy_above_hull_meV_per_atom": 5, "magnetic_order": "ferromagnetic", "kind_of_order_is_decided_in_this_method": false}, "notes_on_the_results": {"notes": ["At Ni and Pd, a coarser mesh of k-points may change the gradient by up to a quarter, or by 0.04 × 10²¹ V/m² where it is small.", "The remaining notes are on the crystal's structure and ground state.", "The magnetic order is undecided, since the lowest states are too close to rank with confidence. DFT often gives a metal weak moments that the real one lacks, so this one's may not be real."]}, "run_times": {"this_property": ["Our DFT code, r²SCAN single point with electric field gradients, 2 runs (12 atoms, spin-polarised): 97 s (500 k-points) and 1.7 min (864 k-points) on 16 vCPUs (AMD EPYC)."]}}